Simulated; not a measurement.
{"formula": "CuAs2O4", "space_group": "P4_2/mbc", "property": "the elastic constants, and the bulk, shear and Young's moduli", "method": {"name": "small strains, starting from the crystal as relaxed in AM05", "program": "VASP 6.6.1", "run_in": "AM05", "as_run": ["VASP strained the relaxed crystal, in AM05."], "by_quantity": ["bulk modulus: AM05, Hill's mean"], "in_general": "The cell is strained slightly along each independent direction, its atoms are relaxed, and the elastic constants are read from the stresses, in the ground state's own method and magnetic order. The moduli are Hill's means for a dense polycrystal at 0 K. They say how a perfect crystal gives at first, and nothing of when it yields or breaks. Our DFT code, VASP or ABINIT gives the forces and stresses, and our own scripts fit the constants to them. Outside our DFT code they also relax the atoms, and they correct VASP's stress for its cutoff.", "caveats": ["The moduli of chains, molecules or separate atoms can depend strongly on how dispersion forces are treated. In our tests on seven such crystals, rVV10 multiplied r²SCAN's bulk modulus by 1.0 to 2.1, most in a noble gas and least in those with hydrogen bonds."]}, "notes": ["VASP strained the relaxed crystal, in AM05.", "The moduli of chains, molecules or separate atoms can depend strongly on how dispersion forces are treated. In our tests on seven such crystals, rVV10 multiplied r²SCAN's bulk modulus by 1.0 to 2.1, most in a noble gas and least in those with hydrogen bonds."], "caution": "Some of these results are doubtful; see the notes after them.", "values": {"bulk_modulus_in_GPa": 13, "shear_modulus_in_GPa": 8, "Young's_modulus_in_GPa": 21}, "structure": {"cell": {"a": 9.006, "c": 5.584}, "sites": [["Cu", "4d", 0, 0.5, 0.25], ["As", "8h", 0.1541, 0.213, 0], ["O", "8g", 0.2154, 0.7154, 0.25], ["O", "8h", 0.1128, 0.4068, 0]], "relaxed_in": "AM05", "starting_structure": "a measured one from the Crystallography Open Database"}, "notes_on_the_results": {"notes": ["Elastic constants in GPa (atoms relaxed under strains of about 1%, x along a and y in the plane of a and b): C₁₁ = 9.0, C₁₂ = 6.2, C₁₃ = 3.8, C₃₃ = 123, C₄₄ = 6.2, C₆₆ = 8.1.", "A polycrystal, by Hill's mean: bulk modulus 13.2 GPa, shear modulus 8.4 GPa, Young's modulus 20.7 GPa, Poisson's ratio 0.24. The crystal is so anisotropic that the mean is only a rough guide, since Reuss's and Voigt's bounds put the bulk modulus between 7.5 and 18.8 GPa and the shear modulus between 4.1 and 12.6 GPa."]}, "run_times": {"this_calculation": ["The learned potential PET-OMat, finite-difference Hessian to precondition DFT's relaxation, 5 runs (28 atoms): 17 to 22 s each on 4 vCPUs (AMD EPYC), summing to 96 s.", "VASP, AM05 relaxation in a fixed cell for the elastic constants, 5 runs (28 atoms, 128 k-points, spin-polarised): from 8.8 min (2 steps) to 3.8 h (4 steps) on 32 vCPUs, summing to 8.6 h.", "VASP, AM05 single point for the elastic constants (28 atoms, 128 k-points, spin-polarised): 7.8 min on 32 vCPUs (AMD EPYC).", "Together these used 278 vCPU-hours."]}}